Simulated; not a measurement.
{"material": "amorphous La₀.₈Al₀.₂O₁.₂₉N₀.₁₄ on Si₃Ge", "family": "amorphous insulators on silicon, germanium and other cubic channels", "design": {"channel": "Si3Ge", "host": "La", "guest": "Al", "share": 0.2, "nitrogen": 0.1}, "what": "one periodic stack of amorphous La₀.₈Al₀.₂O₁.₂₉N₀.₁₄ and Si₃Ge(001), with two interfaces", "formula": "Al9La36Ge24N7O73Si64", "method": "A stack is periodic, with two abrupt interfaces on Si₃Ge(001), and has no native oxide, interlayer, hydrogen or fixed charge. The insulator has just enough extra anions to take the electrons of the faces' cut bonds. The channel is an unstrained, ordered cell of eight atoms, and not a random alloy. The insulator was melted and quenched between the faces by the learned potential PET-MAD, with every mass set to 25 u, under restraints that keep the channel whole, its back bonds free of anions, the anions apart and the film unpolarised. Then r²SCAN relaxed it for up to about eight steps at one k-point, with the channel's inner planes held, and lined up the two sides by the potentials at their atoms. The insulator's edges are medians over 6 cells of the glass alone, which PET-MAD quenched and r²SCAN relaxed. They are from PBE0 with 1/ε∞ of exact exchange, in one snapshot of PET-MAD's zero-point and 300 K vibrations. The channel's edges are HSE06's at r²SCAN's lattice, with the valence edge raised as spin–orbit coupling raises r²SCAN's. The code is our DFT code, but for the channel's lattice and spin–orbit shift and the glass's ε∞, which are VASP's.", "check_against_measurements": {"summary": "This method failed its check, against internal photoemission from one group on 12 channels and photoemission from seven groups on silicon. Between channels, a change in the insulator's conduction edge over the channel's valence edge was 0.68 eV off (root mean square), where 0.5 was allowed and predicting no change gives 0.70. A change of insulator was 0.69 eV off for electrons, against 0.64, and 0.87 for holes, against 0.92. Without silica, both were about twice as far off as predicting no change. Against internal photoemission, the conduction edges of insulators other than silica lay 0.5 eV too low on silicon, on average, and 0.5 eV too high on germanium. Barriers for holes were 0.7 eV too high on average, and Al₂O₃'s and HfO₂'s on silicon 0.9 to 2.3 eV too high. Nine of the alloy channels weren't compared, SiGe among them. The channel's gap, which the barrier for electrons subtracts, is unchecked, as are the density, the permittivity and the bonds.", "properties": {}}, "caveats": ["The potential feels no long-range field, and it sets where the ions near the interface end up, and so the interface's dipole. Melting eight pairs again in r²SCAN moved their mean barriers by up to 0.7 eV, and the standard errors leave that out.", "A stack has a gap if r²SCAN gives it over 0.3 eV at its one k-point. The others are averaged in, and the mean is unsound if they are the majority.", "By our own rule, a cell is partly crystallised if its cations' strongest Bragg peak is over half a perfect crystal's. Glassy ones have 0.15 to 0.4 of it, and some lie between.", "The hybrid's gaps of these glasses can miss those of real films by about 2 eV either way. Silica's is 9.9 eV against a measured 8.9 (Afanas'ev and Stesmans, 2000)."], "against_photoemission": "This very pair wasn't compared. In the check's AlLaO₃ on Si, the insulator's conduction edge over the channel's valence edge is within 0.1 eV of one group's measured value, and the barrier for holes is 0.36 eV above what follows from that group's gap of the insulator. Nitrogen moves the valence edge, and this design may miss by another amount.", "this_stack": {"electron_barrier_ev": 1.204, "hole_barrier_ev": 2.052, "r2scan_gap_at_one_k_point_ev": 0.615}, "mean_of_all_stacks": {"electron_barrier_ev": 1.719, "hole_barrier_ev": 1.539, "percent_with_a_gap": 80.0}, "partly_crystallised": false, "strongest_bragg_peak_of_the_cations": 0.263, "mean_atom_of_the_channel_faces": {"bonds_to_insulator_anions": 2.0, "bonds_to_insulator_cations": 0.062, "bonds_along_the_face": 0.0, "share_with_under_four_bonds": 0.0}, "largest_force_left_ev_angstrom": 0.685, "quench_ps": 14.1, "structure_from_learned_potential": {"lattice_angstrom": [[10.99, 0.0, 0.0], [0.0, 10.99, 0.0], [0.0, 0.0, 31.949]], "sites_fractional": [["Si", 0.9579, 0.9615, 0.4329], ["Si", 0.2633, 0.2739, 0.4283], ["Si", 0.0312, 0.5185, 0.4431], ["Si", 0.2164, 0.7238, 0.4409], ["Si", 0.5043, 0.0253, 0.4308], ["Si", 0.7334, 0.2103, 0.4347], ["Si", 0.4795, 0.4802, 0.4257], ["Si", 0.7534, 0.7545, 0.4295], ["Ge", 0.1138, 0.3791, 0.3899], ["Si", 0.3681, 0.1275, 0.3873], ["Ge", 0.1146, 0.8618, 0.3927], ["Si", 0.3661, 0.6314, 0.3907], ["Ge", 0.6319, 0.365, 0.39], ["Si", 0.8753, 0.1178, 0.3892], ["Ge", 0.6075, 0.8677, 0.3898], ["Si", 0.8807, 0.6173, 0.3929], ["Si", 0.9957, 0.2473, 0.3457], ["Ge", 0.2431, 0.9935, 0.3465], ["Si", 0.9953, 0.7429, 0.3457], ["Ge", 0.2469, 0.5013, 0.3451], ["Si", 0.4985, 0.248, 0.3444], ["Ge", 0.744, 0.9958, 0.3454], ["Si", 0.4913, 0.7453, 0.3444], ["Ge", 0.7543, 0.4988, 0.346], ["Si", 0.1236, 0.1264, 0.301], ["Si", 0.3764, 0.3736, 0.301], ["Si", 0.1236, 0.6264, 0.301], ["Si", 0.3764, 0.8736, 0.301], ["Si", 0.6236, 0.1264, 0.301], ["Si", 0.8764, 0.3736, 0.301], ["Si", 0.6236, 0.6264, 0.301], ["Si", 0.8764, 0.8736, 0.301], ["Si", 0.9986, 0.0014, 0.2589], ["Si", 0.2514, 0.2486, 0.2589], ["Si", 0.9986, 0.5014, 0.2589], ["Si", 0.2514, 0.7486, 0.2589], ["Si", 0.4986, 0.0014, 0.2589], ["Si", 0.7514, 0.2486, 0.2589], ["Si", 0.4986, 0.5014, 0.2589], ["Si", 0.7514, 0.7486, 0.2589], ["Ge", 0.1236, 0.3736, 0.2159], ["Si", 0.3764, 0.1264, 0.2159], ["Ge", 0.1236, 0.8736, 0.2159], ["Si", 0.3764, 0.6264, 0.2159], ["Ge", 0.6236, 0.3736, 0.2159], ["Si", 0.8764, 0.1264, 0.2159], ["Ge", 0.6236, 0.8736, 0.2159], ["Si", 0.8764, 0.6264, 0.2159], ["Si", 0.9986, 0.2486, 0.172], ["Ge", 0.2514, 0.0014, 0.172], ["Si", 0.9986, 0.7486, 0.172], ["Ge", 0.2514, 0.5014, 0.172], ["Si", 0.4986, 0.2486, 0.172], ["Ge", 0.7514, 0.0014, 0.172], ["Si", 0.4986, 0.7486, 0.172], ["Ge", 0.7514, 0.5014, 0.172], ["Si", 0.1236, 0.1264, 0.129], ["Si", 0.3764, 0.3736, 0.129], ["Si", 0.1236, 0.6264, 0.129], ["Si", 0.3764, 0.8736, 0.129], ["Si", 0.6236, 0.1264, 0.129], ["Si", 0.8764, 0.3736, 0.129], ["Si", 0.6236, 0.6264, 0.129], ["Si", 0.8764, 0.8736, 0.129], ["Si", 0.0002, 0.9992, 0.0862], ["Si", 0.2541, 0.2476, 0.0872], ["Si", 0.0049, 0.4974, 0.087], ["Si", 0.2541, 0.7482, 0.0858], ["Si", 0.4996, 0.0027, 0.0862], ["Si", 0.7548, 0.2454, 0.0868], ["Si", 0.4972, 0.5053, 0.089], ["Si", 0.7554, 0.7459, 0.0878], ["Ge", 0.1313, 0.372, 0.0437], ["Si", 0.3777, 0.1294, 0.0426], ["Ge", 0.1237, 0.868, 0.0428], ["Si", 0.3897, 0.6337, 0.0434], ["Ge", 0.6259, 0.3791, 0.0497], ["Si", 0.8849, 0.1302, 0.0423], ["Ge", 0.6321, 0.8755, 0.0458], ["Si", 0.8835, 0.6226, 0.0454], ["Si", 0.0281, 0.2331, 0.9993], ["Ge", 0.2223, 0.0207, 0.9988], ["Si", 0.9822, 0.7568, 0.0005], ["Ge", 0.2794, 0.4892, 0.0017], ["Si", 0.4953, 0.279, 0.0049], ["Ge", 0.7779, 0.9805, 0.9992], ["Si", 0.5395, 0.7325, 0.0012], ["Ge", 0.7382, 0.5142, 0.0043], ["O", 0.9455, 0.5906, 0.7216], ["O", 0.9673, 0.4459, 0.4833], ["O", 0.3532, 0.4331, 0.7519], ["O", 0.1813, 0.4934, 0.6678], ["O", 0.8819, 0.8436, 0.7191], ["La", 0.7474, 0.4771, 0.492], ["O", 0.2985, 0.4116, 0.5904], ["O", 0.4836, 0.8097, 0.9622], ["O", 0.1927, 0.7403, 0.69], ["La", 0.3371, 0.894, 0.7061], ["La", 0.168, 0.5613, 0.7359], ["La", 0.8413, 0.2586, 0.6037], ["O", 0.5472, 0.6814, 0.6221], ["O", 0.4421, 0.8032, 0.7653], ["La", 0.3769, 0.4142, 0.9037], ["O", 0.4999, 0.9969, 0.8851], ["La", 0.8115, 0.4113, 0.7058], ["Al", 0.8707, 0.9688, 0.6133], ["La", 0.7947, 0.2312, 0.9209], ["La", 0.5828, 0.1704, 0.6807], ["O", 0.7921, 0.0692, 0.6469], ["La", 0.9756, 0.8625, 0.7919], ["O", 0.5861, 0.2186, 0.9711], ["N", 0.1198, 0.1316, 0.9763], ["O", 0.7147, 0.6406, 0.6938], ["O", 0.0173, 0.9492, 0.6382], ["N", 0.2884, 0.5646, 0.8464], ["La", 0.6545, 0.9196, 0.7458], ["O", 0.0453, 0.574, 0.8515], ["La", 0.5391, 0.9099, 0.6048], ["O", 0.9309, 0.5464, 0.6195], ["N", 0.1778, 0.8245, 0.8712], ["O", 0.1616, 0.1672, 0.7058], ["O", 0.9549, 0.059, 0.7748], ["O", 0.7108, 0.4178, 0.5616], ["La", 0.6067, 0.1201, 0.5196], ["O", 0.3728, 0.377, 0.438], ["La", 0.0046, 0.8906, 0.9093], ["O", 0.2148, 0.255, 0.4764], ["O", 0.8186, 0.818, 0.6062], ["La", 0.341, 0.4263, 0.5134], ["O", 0.6347, 0.8909, 0.5372], ["La", 0.8372, 0.8497, 0.5206], ["O", 0.8943, 0.8701, 0.9841], ["La", 0.6376, 0.2597, 0.7913], ["Al", 0.5037, 0.1531, 0.8698], ["Al", 0.4549, 0.426, 0.7087], ["O", 0.38, 0.8793, 0.5513], ["O", 0.4407, 0.9993, 0.4784], ["O", 0.6184, 0.9624, 0.8114], ["O", 0.2407, 0.5335, 0.9494], ["O", 0.8867, 0.3735, 0.8751], ["La", 0.0092, 0.7232, 0.6554], ["O", 0.2829, 0.8106, 0.4771], ["O", 0.7777, 0.7154, 0.7816], ["O", 0.2784, 0.9641, 0.9489], ["La", 0.0354, 0.5354, 0.5546], ["La", 0.3234, 0.6045, 0.6193], ["N", 0.6206, 0.1133, 0.4466], ["O", 0.0262, 0.6979, 0.9566], ["O", 0.9976, 0.0065, 0.4798], ["O", 0.4129, 0.3213, 0.6687], ["La", 0.0414, 0.1833, 0.5107], ["O", 0.6488, 0.2157, 0.8699], ["O", 0.4442, 0.1762, 0.82], ["O", 0.3944, 0.3736, 0.9843], ["La", 0.4923, 0.738, 0.5021], ["La", 0.9502, 0.0824, 0.7015], ["Al", 0.826, 0.6955, 0.7296], ["La", 0.4916, 0.0274, 0.9558], ["O", 0.5676, 0.1356, 0.6005], ["O", 0.4764, 0.7661, 0.853], ["O", 0.6921, 0.3461, 0.6476], ["O", 0.1438, 0.7056, 0.5944], ["O", 0.1857, 0.1234, 0.8223], ["O", 0.8832, 0.0503, 0.5651], ["La", 0.9841, 0.2218, 0.82], ["La", 0.1711, 0.3067, 0.6457], ["O", 0.5188, 0.5201, 0.4738], ["O", 0.0314, 0.317, 0.5729], ["O", 0.1252, 0.3791, 0.7931], ["O", 0.8327, 0.3524, 0.7794], ["N", 0.1381, 0.6107, 0.4663], ["La", 0.0079, 0.4901, 0.9231], ["La", 0.1899, 0.1342, 0.8963], ["O", 0.8827, 0.8609, 0.8558], ["O", 0.7772, 0.2541, 0.4827], ["O", 0.6118, 0.4679, 0.8177], ["O", 0.7409, 0.6485, 0.8878], ["Al", 0.1656, 0.6875, 0.8386], ["O", 0.9757, 0.11, 0.8885], ["La", 0.7447, 0.6057, 0.6003], ["O", 0.7229, 0.0072, 0.947], ["Al", 0.3103, 0.9484, 0.5057], ["O", 0.3981, 0.2011, 0.9086], ["O", 0.6975, 0.6976, 0.4742], ["O", 0.1612, 0.3543, 0.8833], ["Al", 0.5674, 0.6866, 0.6772], ["O", 0.947, 0.2808, 0.6683], ["O", 0.4575, 0.5813, 0.6935], ["La", 0.3444, 0.733, 0.91], ["La", 0.2821, 0.2203, 0.7646], ["O", 0.8562, 0.6293, 0.538], ["O", 0.3491, 0.9481, 0.6366], ["O", 0.5064, 0.5628, 0.9145], ["La", 0.4002, 0.942, 0.8165], ["O", 0.592, 0.3577, 0.7273], ["O", 0.7608, 0.4622, 0.9499], ["O", 0.4835, 0.2857, 0.5299], ["O", 0.9618, 0.3183, 0.9646], ["Al", 0.6586, 0.5807, 0.928], ["La", 0.6738, 0.8539, 0.8698], ["La", 0.1938, 0.9204, 0.5921], ["O", 0.5457, 0.8453, 0.6846], ["Al", 0.1598, 0.4557, 0.8395], ["O", 0.412, 0.5999, 0.5481], ["La", 0.8112, 0.53, 0.8278], ["La", 0.4644, 0.605, 0.8014], ["N", 0.8491, 0.8619, 0.4471], ["La", 0.5176, 0.3442, 0.5976], ["O", 0.1998, 0.0365, 0.5308], ["O", 0.7162, 0.1207, 0.7326], ["O", 0.439, 0.0643, 0.7363], ["O", 0.1424, 0.7254, 0.7854], ["N", 0.6486, 0.641, 0.9831]]}, "structure_after_r2scan": {"lattice_angstrom": [[10.99, 0.0, 0.0], [0.0, 10.99, 0.0], [0.0, 0.0, 31.949]], "sites_fractional": [["Si", 0.9633, 0.9658, 0.4295], ["Si", 0.266, 0.273, 0.4268], ["Si", 0.0345, 0.5191, 0.438], ["Si", 0.2315, 0.7182, 0.4377], ["Si", 0.5041, 0.0188, 0.4295], ["Si", 0.7286, 0.2103, 0.4322], ["Si", 0.4807, 0.4822, 0.4233], ["Si", 0.7584, 0.7586, 0.4277], ["Ge", 0.1155, 0.3756, 0.3882], ["Si", 0.3691, 0.1246, 0.3868], ["Ge", 0.1217, 0.8626, 0.3927], ["Si", 0.37, 0.629, 0.3873], ["Ge", 0.6326, 0.3669, 0.3887], ["Si", 0.8751, 0.12, 0.388], ["Ge", 0.609, 0.8658, 0.3888], ["Si", 0.8834, 0.6204, 0.3913], ["Si", 0.995, 0.2467, 0.3445], ["Ge", 0.2444, 0.9939, 0.3454], ["Si", 0.9991, 0.7458, 0.3451], ["Ge", 0.2472, 0.4996, 0.3437], ["Si", 0.4987, 0.2477, 0.3442], ["Ge", 0.7443, 0.9964, 0.3449], ["Si", 0.4934, 0.7459, 0.3429], ["Ge", 0.7556, 0.5005, 0.3451], ["Si", 0.1236, 0.1264, 0.301], ["Si", 0.3764, 0.3736, 0.301], ["Si", 0.1236, 0.6264, 0.301], ["Si", 0.3764, 0.8736, 0.301], ["Si", 0.6236, 0.1264, 0.301], ["Si", 0.8764, 0.3736, 0.301], ["Si", 0.6236, 0.6264, 0.301], ["Si", 0.8764, 0.8736, 0.301], ["Si", 0.9986, 0.0014, 0.2589], ["Si", 0.2514, 0.2486, 0.2589], ["Si", 0.9986, 0.5014, 0.2589], ["Si", 0.2514, 0.7486, 0.2589], ["Si", 0.4986, 0.0014, 0.2589], ["Si", 0.7514, 0.2486, 0.2589], ["Si", 0.4986, 0.5014, 0.2589], ["Si", 0.7514, 0.7486, 0.2589], ["Ge", 0.1236, 0.3736, 0.2159], ["Si", 0.3764, 0.1264, 0.2159], ["Ge", 0.1236, 0.8736, 0.2159], ["Si", 0.3764, 0.6264, 0.2159], ["Ge", 0.6236, 0.3736, 0.2159], ["Si", 0.8764, 0.1264, 0.2159], ["Ge", 0.6236, 0.8736, 0.2159], ["Si", 0.8764, 0.6264, 0.2159], ["Si", 0.9986, 0.2486, 0.172], ["Ge", 0.2514, 0.0014, 0.172], ["Si", 0.9986, 0.7486, 0.172], ["Ge", 0.2514, 0.5014, 0.172], ["Si", 0.4986, 0.2486, 0.172], ["Ge", 0.7514, 0.0014, 0.172], ["Si", 0.4986, 0.7486, 0.172], ["Ge", 0.7514, 0.5014, 0.172], ["Si", 0.1236, 0.1264, 0.129], ["Si", 0.3764, 0.3736, 0.129], ["Si", 0.1236, 0.6264, 0.129], ["Si", 0.3764, 0.8736, 0.129], ["Si", 0.6236, 0.1264, 0.129], ["Si", 0.8764, 0.3736, 0.129], ["Si", 0.6236, 0.6264, 0.129], ["Si", 0.8764, 0.8736, 0.129], ["Si", 0.0001, 0.9985, 0.0858], ["Si", 0.2517, 0.249, 0.0866], ["Si", 0.002, 0.4974, 0.0864], ["Si", 0.2524, 0.7503, 0.0858], ["Si", 0.4972, 0.0029, 0.0854], ["Si", 0.7541, 0.2463, 0.0866], ["Si", 0.498, 0.5051, 0.0885], ["Si", 0.7523, 0.748, 0.0872], ["Ge", 0.1234, 0.3679, 0.0424], ["Si", 0.3728, 0.1286, 0.041], ["Ge", 0.1218, 0.8675, 0.0412], ["Si", 0.3867, 0.6352, 0.0435], ["Ge", 0.6248, 0.3775, 0.048], ["Si", 0.8825, 0.1287, 0.0419], ["Ge", 0.6249, 0.8732, 0.044], ["Si", 0.8767, 0.6207, 0.0444], ["Si", 0.021, 0.2283, 0.9967], ["Ge", 0.2167, 0.0221, 0.9962], ["Si", 0.976, 0.7562, 0.0004], ["Ge", 0.2712, 0.4916, 0.0044], ["Si", 0.4897, 0.2803, 0.0038], ["Ge", 0.7717, 0.982, 0.9994], ["Si", 0.5305, 0.7328, 0.9984], ["Ge", 0.728, 0.518, 0.0016], ["O", 0.9556, 0.5673, 0.7229], ["O", 0.9714, 0.4491, 0.4781], ["O", 0.3481, 0.4369, 0.7475], ["O", 0.1809, 0.5353, 0.6702], ["O", 0.928, 0.834, 0.7152], ["La", 0.7598, 0.4782, 0.4894], ["O", 0.2386, 0.4561, 0.5782], ["O", 0.4743, 0.8093, 0.9592], ["O", 0.2392, 0.778, 0.6663], ["La", 0.3836, 0.8672, 0.7059], ["La", 0.1606, 0.5476, 0.7433], ["La", 0.8276, 0.2451, 0.6014], ["O", 0.5923, 0.7111, 0.6214], ["O", 0.397, 0.7819, 0.7715], ["La", 0.3577, 0.417, 0.9083], ["O", 0.5048, 0.0115, 0.8824], ["La", 0.7982, 0.4122, 0.7037], ["Al", 0.9146, 0.9609, 0.6094], ["La", 0.7794, 0.2356, 0.9186], ["La", 0.5102, 0.1681, 0.6819], ["O", 0.814, 0.0418, 0.6424], ["La", 0.0043, 0.8911, 0.7986], ["O", 0.5736, 0.2251, 0.9666], ["N", 0.1103, 0.127, 0.9717], ["O", 0.7478, 0.6377, 0.6913], ["O", 0.0562, 0.9627, 0.6356], ["N", 0.2672, 0.5643, 0.8495], ["La", 0.7195, 0.9415, 0.7466], ["O", 0.0283, 0.5692, 0.8544], ["La", 0.6209, 0.9291, 0.613], ["O", 0.9722, 0.539, 0.6147], ["N", 0.145, 0.8276, 0.8701], ["O", 0.1473, 0.2082, 0.7031], ["O", 0.9121, 0.0613, 0.7676], ["O", 0.7231, 0.4152, 0.555], ["La", 0.599, 0.1232, 0.5177], ["O", 0.3744, 0.3782, 0.4344], ["La", 0.9764, 0.8989, 0.9112], ["O", 0.2202, 0.2562, 0.4751], ["O", 0.8644, 0.8102, 0.6033], ["La", 0.3444, 0.4256, 0.5109], ["O", 0.6589, 0.9024, 0.5399], ["La", 0.857, 0.8526, 0.5191], ["O", 0.8836, 0.8668, 0.9846], ["La", 0.6165, 0.2805, 0.7868], ["Al", 0.4937, 0.1661, 0.8675], ["Al", 0.4494, 0.45, 0.7042], ["O", 0.3983, 0.859, 0.5521], ["O", 0.4445, 0.9887, 0.4772], ["O", 0.6072, 0.9383, 0.8058], ["O", 0.2295, 0.5405, 0.9527], ["O", 0.876, 0.3753, 0.8732], ["La", 0.0394, 0.7192, 0.6526], ["O", 0.3044, 0.7891, 0.4763], ["O", 0.8028, 0.7223, 0.7793], ["O", 0.2754, 0.9643, 0.946], ["La", 0.0594, 0.5536, 0.5477], ["La", 0.3312, 0.6123, 0.6186], ["N", 0.6174, 0.1116, 0.443], ["O", 0.0168, 0.701, 0.9554], ["O", 0.007, 0.0126, 0.4754], ["O", 0.4078, 0.3626, 0.6585], ["La", 0.0666, 0.1608, 0.5187], ["O", 0.6384, 0.229, 0.8649], ["O", 0.4278, 0.1832, 0.8181], ["O", 0.3884, 0.3784, 0.9853], ["La", 0.5219, 0.7255, 0.5143], ["La", 0.9764, 0.0867, 0.6953], ["Al", 0.8587, 0.6939, 0.729], ["La", 0.4885, 0.0284, 0.953], ["O", 0.6134, 0.1619, 0.5961], ["O", 0.4502, 0.7797, 0.8596], ["O", 0.7079, 0.4034, 0.6384], ["O", 0.1622, 0.7163, 0.5874], ["O", 0.1536, 0.0996, 0.8158], ["O", 0.9117, 0.0382, 0.561], ["La", 0.9562, 0.224, 0.8185], ["La", 0.1259, 0.3553, 0.6395], ["O", 0.514, 0.5277, 0.471], ["O", 0.0238, 0.2926, 0.5754], ["O", 0.1126, 0.3794, 0.7955], ["O", 0.8199, 0.3485, 0.7791], ["N", 0.1452, 0.6073, 0.4606], ["La", 0.9858, 0.492, 0.9246], ["La", 0.1762, 0.1314, 0.8934], ["O", 0.8688, 0.8826, 0.8538], ["O", 0.7665, 0.257, 0.4795], ["O", 0.6132, 0.4835, 0.8086], ["O", 0.7364, 0.6536, 0.885], ["Al", 0.1443, 0.6832, 0.8404], ["O", 0.9606, 0.1159, 0.8859], ["La", 0.7737, 0.5942, 0.6005], ["O", 0.7241, 0.0115, 0.9461], ["Al", 0.3241, 0.9233, 0.5071], ["O", 0.3828, 0.205, 0.9054], ["O", 0.7018, 0.7016, 0.4716], ["O", 0.1482, 0.3468, 0.8845], ["Al", 0.6041, 0.6926, 0.6763], ["O", 0.927, 0.2803, 0.6655], ["O", 0.4748, 0.6047, 0.6895], ["La", 0.3108, 0.7462, 0.9133], ["La", 0.2605, 0.2231, 0.7647], ["O", 0.8634, 0.6331, 0.5347], ["O", 0.4257, 0.9892, 0.6415], ["O", 0.509, 0.5463, 0.9018], ["La", 0.396, 0.9473, 0.8143], ["O", 0.5784, 0.3664, 0.7201], ["O", 0.7576, 0.4652, 0.9471], ["O", 0.4689, 0.2806, 0.5314], ["O", 0.9484, 0.312, 0.9631], ["Al", 0.6512, 0.577, 0.923], ["La", 0.6628, 0.8563, 0.8684], ["La", 0.2483, 0.926, 0.6017], ["O", 0.5974, 0.8459, 0.6936], ["Al", 0.1426, 0.4522, 0.8432], ["O", 0.4646, 0.5616, 0.5567], ["La", 0.8106, 0.5383, 0.8234], ["La", 0.4523, 0.6125, 0.8123], ["N", 0.8553, 0.866, 0.4435], ["La", 0.537, 0.3699, 0.594], ["O", 0.218, 0.0134, 0.5334], ["O", 0.6635, 0.1316, 0.7267], ["O", 0.3897, 0.0666, 0.7353], ["O", 0.1164, 0.7139, 0.7869], ["N", 0.6314, 0.6351, 0.978]]}, "definitions": "The barrier for holes is the channel's valence edge less the insulator's, and that for electrons is the insulator's conduction edge less the channel's. By our own rule, the glass's valence edge passes over one filled level for every 20 anions, which in oxides usually puts it 0.2 to 0.7 eV under the highest, and with nitrogen can put it further. Its conduction edge passes over up to as many empty levels that are spread over fewer than ten atoms.", "run_times": ["r²SCAN and HSE06 on the channel's crystal in our DFT code (8 atoms): 120 s on 16 vCPUs (Intel Xeon).", "melt, quench and vibrations of the glass with PET-MAD, 6 runs (97 atoms): 1,445 to 1,793 s each on 4 vCPUs (AMD EPYC).", "r²SCAN relaxation of the glass in our DFT code, 6 runs (97 atoms): 278 to 640 s each on 16 vCPUs (AMD EPYC, Intel Xeon).", "levels of the glass in our DFT code, once with HSE06 and twice with dielectric-dependent PBE0, 6 runs (97 atoms): 256 to 972 s each on 16 vCPUs (AMD EPYC, Intel Xeon).", "melt and quench of the insulator on the channel with PET-MAD, 10 runs (213 atoms): 917 to 1,190 s each on 16 vCPUs (AMD EPYC, Intel Xeon).", "r²SCAN relaxation of the stack in our DFT code, 10 runs (213 atoms): 337 to 644 s each on 16 vCPUs (Intel Xeon)."]}